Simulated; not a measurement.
{"formula": "TiV3S8", "space_group": "P6_3mc", "property": "electric field gradients and quadrupole couplings", "method": {"name": "r²SCAN", "program": "dft", "known_error": "In our tests on 74 crystals, none a known magnet or with a U, 83 quadrupole couplings lay typically 10% from the measured ones, but small ones can be far off, and in four salts with nearly degenerate d orbitals Fe's Mössbauer splittings were mostly 1.6 to 3 times too large."}, "notes": ["The gradients are for atoms at rest. Vzz is the tensor's principal value of largest size. A coupling is the size of eQVzz/h, for the isotope's tabulated quadrupole moment Q (Stone, IAEA, INDC(NDS)-0833, 2021). A site's number counts its element's sites in the structure's order.", "The gradients are those of the magnetic state, whose order, uneven filling of the orbitals or slight distortion can give a site a gradient or an asymmetry that the structure's symmetry forbids. Where it makes a site's atoms differ, the largest is given. An NQR line leaves out the hyperfine field of that order, which would split it.", "The remaining notes are on the crystal's structure and ground state.", "r²SCAN can give a metal moments that are too large, or that the real one lacks, and can choose the wrong order."], "caution": "Some of these results are doubtful; see the notes after them.", "values": {"sites": {"Ti": {"Vzz_1e21_V_per_m2": 0.27, "asymmetry": 0.0, "isotope": "49Ti", "quadrupole_coupling_size_MHz": 1.64, "highest_NQR_line_MHz": 0.352}, "V": {"Vzz_1e21_V_per_m2": -2.69, "asymmetry": 0.07, "Vzz_axis": "towards a neighbouring S", "isotope": "51V", "quadrupole_coupling_size_MHz": 3.38, "highest_NQR_line_MHz": 0.723}, "S1": {"Vzz_1e21_V_per_m2": -0.74, "asymmetry": 0.0, "isotope": "33S", "quadrupole_coupling_size_MHz": 1.25, "highest_NQR_line_MHz": 0.623}, "S2": {"Vzz_1e21_V_per_m2": -3.75, "asymmetry": 0.0, "isotope": "33S", "quadrupole_coupling_size_MHz": 6.3, "highest_NQR_line_MHz": 3.15}, "S3": {"Vzz_1e21_V_per_m2": 1.66, "asymmetry": 0.73, "isotope": "33S", "quadrupole_coupling_size_MHz": 2.78, "highest_NQR_line_MHz": 1.51}, "S4": {"Vzz_1e21_V_per_m2": -3.29, "asymmetry": 0.48, "isotope": "33S", "quadrupole_coupling_size_MHz": 5.52, "highest_NQR_line_MHz": 2.86}}}, "structure": {"cell": {"a": 6.759, "c": 11.143}, "sites": [["Ti", "2b", "1/3", "2/3", 0], ["V", "6c", 0.1798, 0.8202, 0.2496], ["S", "2a", 0, 0, 0.1438], ["S", "2b", "1/3", "2/3", 0.3819], ["S", "6c", 0.1676, 0.8324, 0.8584], ["S", "6c", 0.5015, 0.4985, 0.6187]], "relaxed_in": "r²SCAN", "starting_structure": "a calculated one from the Alexandria database"}, "ground_state": {"method": "r²SCAN", "program": "dft", "energy_above_hull_meV_per_atom": 83, "magnetic_order": "ferromagnetic", "kind_of_order_is_decided_in_this_method": false}, "notes_on_the_results": {"notes": ["Among the atoms of V, Vzz lies along 6 different directions.", "By Löwdin's projections, V's d orbitals hold 3.68 electrons, and dxy + dx²−y² − (dxz + dyz)/2 − dz² is −0.15, with z along the axis of Vzz. These counts move charge from anions to cations, so they compare only between sites with like neighbours, and to about 0.03 electron. A positive imbalance makes Vzz more positive, but uneven p orbitals, which aren't counted, often outweigh it.", "At Ti, S1, S2, S3 and S4, a coarser mesh of k-points may change the gradient by up to a quarter, or by 0.04 × 10²¹ V/m² where it is small.", "The remaining notes are on the crystal's structure and ground state.", "Started from a learned potential's guess instead, DFT relaxes the crystal into another form, with space group P6_3mc and 18.44 Å³ per atom, which is 13 meV per atom lower, and which the energy above the hull doesn't count.", "The magnetic order is undecided, since the lowest states are too close to rank with confidence.", "The ground state's bands, in r²SCAN, touch or overlap only slightly, and that functional can close a real gap."]}, "run_times": {"this_property": ["r²SCAN single point with electric field gradients, 2 runs (24 atoms, spin-polarised): 72 s (320 k-points) and 2.5 min (600 k-points) on 16 vCPUs (Intel Xeon).", "r²SCAN single point (24 atoms, 384 k-points, spin-polarised): 1.7 min on 16 vCPUs (Intel Xeon).", "Together these used 87 vCPU-minutes."]}}